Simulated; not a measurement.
{"series": "Mo(OH)* → MoO* + H*, on the clean faces of conductors", "what_changes": "the face", "about": "These values are gathered from the members' own records, and the series may have further members that aren't given here. A pair of members is compared in the methods that have both. The methods disagree on it if two put it in opposite orders, each by more than any stated margin, and it's otherwise too close to tell if one is within that margin. Signs are counted likewise. A percentage is null where the mean size is within the margin. Agreement between methods doesn't show that they're right.", "quantities": [{"quantity": "the reaction's energy, in eV", "methods_and_checks": ["Plane-wave PAW DFT. rev-vdW-DF2 made the structures and vibrations, from starts that learned potentials proposed, and r²SCAN+rVV10, optB88-vdW and RPBE are single points on those structures. optB88-vdW is close kin to rev-vdW-DF2, so their agreement shows little, and RPBE has no dispersion, so it binds large fragments too weakly. A star marks what is adsorbed. Each fragment is alone in its cell on a clean face, where a film that grows is crowded and rough. Energies are electronic, with no zero-point energy unless they say so. Against 9 binding energies of H, O and small molecules on Ru, Rh and Ir, derived from measurements, the mean absolute error was 0.33 eV (29% of the mean size) in rev-vdW-DF2, 0.49 (43%) in r²SCAN+rVV10, 0.33 (29%) in optB88-vdW and 0.29 (25%) in RPBE. In rev-vdW-DF2, all of them were too strong. RPBE's error is mostly that of NH₃ and two alkanes, which it binds too weakly or not at all. In rev-vdW-DF2, 7 differences between them of over 0.2 eV (0.61 on average) were 25% off, and 100% had the right sign. So rev-vdW-DF2 missed our pass mark (0.2 eV and 25%, with differences under 50% off and 85% right in sign). Trends between faces are barely tested. No measured case had a halogen, a precursor or a large ligand, or was on Mo or a compound. In all 26 whole reactions that were checked against tabulated enthalpies (of metal halides, carbonyls and RuO₄), all four methods put the way from the gaseous precursor to the film too far uphill, by a mean 1.6 to 1.9 eV a molecule (47% to 57% of the mean size). Their spread doesn't show this error, and how it's shared among the steps is unknown."], "members": [{"member": "Mo(110)", "rev-vdW-DF2": -1.02, "r²SCAN+rVV10": -1.16, "optB88-vdW": -1.01, "RPBE": -0.83}, {"member": "Mo(111)", "rev-vdW-DF2": -0.48, "r²SCAN+rVV10": -0.5, "optB88-vdW": -0.5, "RPBE": -0.49}, {"member": "Mo(321)", "rev-vdW-DF2": -1.18, "r²SCAN+rVV10": -1.26, "optB88-vdW": -1.2, "RPBE": -1.2}, {"member": "Mo₃Si(110)", "rev-vdW-DF2": -0.03, "r²SCAN+rVV10": -0.01, "optB88-vdW": -0.01, "RPBE": 0.21}, {"member": "Mo₅Si₃(110)", "rev-vdW-DF2": -0.23, "r²SCAN+rVV10": -0.17, "optB88-vdW": -0.25, "RPBE": -0.22}, {"member": "hexagonal MoSi₂(10-11)", "rev-vdW-DF2": -0.4, "r²SCAN+rVV10": -0.3, "optB88-vdW": -0.52, "RPBE": 0.03}, {"member": "tetragonal MoSi₂(110)", "rev-vdW-DF2": 0.05, "r²SCAN+rVV10": 0.1, "optB88-vdW": 0.06, "RPBE": 0.33}, {"member": "tetragonal MoSi₂(112)", "rev-vdW-DF2": -0.34, "r²SCAN+rVV10": -0.4, "optB88-vdW": -0.39, "RPBE": -0.23}, {"member": "β-Mo₂N(001)", "rev-vdW-DF2": -0.45, "r²SCAN+rVV10": -0.37, "optB88-vdW": -0.41, "RPBE": -0.16}], "agreement": {"margin": 0.05, "all methods but RPBE": {"on_each_member's_sign": {"agree": 7, "disagree": 0, "too_close_to_tell": 2}, "on_each_pair's_order": {"agree": 31, "disagree": 2, "too_close_to_tell": 3}}, "all methods": {"on_each_member's_sign": {"agree": 6, "disagree": 0, "too_close_to_tell": 3}, "on_each_pair's_order": {"agree": 28, "disagree": 5, "too_close_to_tell": 3}}, "r²SCAN+rVV10 against rev-vdW-DF2": {"on_each_member's_sign": {"agree": 7, "disagree": 0, "too_close_to_tell": 2}, "on_each_pair's_order": {"agree": 32, "disagree": 1, "too_close_to_tell": 3}, "mean_difference": 0.00111, "mean_absolute_difference_as_percent_of_the_mean_size": 14.6, "mean_absolute_difference_in_changes_between_members_as_percent_of_their_mean_size": 20.6}, "optB88-vdW against rev-vdW-DF2": {"on_each_member's_sign": {"agree": 7, "disagree": 0, "too_close_to_tell": 2}, "on_each_pair's_order": {"agree": 32, "disagree": 0, "too_close_to_tell": 4}, "mean_difference": -0.0167, "mean_absolute_difference_as_percent_of_the_mean_size": 7.4, "mean_absolute_difference_in_changes_between_members_as_percent_of_their_mean_size": 11.1}, "RPBE against rev-vdW-DF2": {"on_each_member's_sign": {"agree": 6, "disagree": 0, "too_close_to_tell": 3}, "on_each_pair's_order": {"agree": 29, "disagree": 4, "too_close_to_tell": 3}, "mean_difference": 0.169, "mean_absolute_difference_as_percent_of_the_mean_size": 37.8, "mean_absolute_difference_in_changes_between_members_as_percent_of_their_mean_size": 39.6}}}, {"quantity": "the barrier, as the rise from the reactants to the highest of them, the top and the products, in eV", "methods_and_checks": ["Plane-wave PAW DFT. rev-vdW-DF2 made the structures and vibrations, from starts that learned potentials proposed, and r²SCAN+rVV10, optB88-vdW and RPBE are single points on those structures. optB88-vdW is close kin to rev-vdW-DF2, so their agreement shows little, and RPBE has no dispersion, so it binds large fragments too weakly. A star marks what is adsorbed. Each fragment is alone in its cell on a clean face, where a film that grows is crowded and rough. Energies are electronic, with no zero-point energy unless they say so. Against 15 barriers of small molecules on Ru, Rh, Ir and NiAl, derived from measurements (three are those of functionals that match molecular beams, one of them RPBE), the mean absolute error was 0.41 eV (46% of the mean size) in rev-vdW-DF2, 0.50 (55%) in r²SCAN+rVV10, 0.35 (39%) in optB88-vdW and 0.16 (18%) in RPBE. On average rev-vdW-DF2 put the 7 from the gas 0.56 eV (77%) too low, the 5 splittings on the surface 0.29 eV (31%) too low and the 3 recombinations 0.28 eV (22%) too high. In rev-vdW-DF2, 29 differences between them of over 0.2 eV (0.87 on average) were 58% off, and 86% had the right sign. So rev-vdW-DF2 missed our pass mark (0.2 eV and 25%, with differences under 50% off and 85% right in sign). RPBE met it. Trends between faces are barely tested. No measured case had a halogen, a precursor or a large ligand, or was on Mo or a silicide. In all 26 whole reactions that were checked against tabulated enthalpies (of metal halides, carbonyls and RuO₄), all four methods put the way from the gaseous precursor to the film too far uphill, by a mean 1.6 to 1.9 eV a molecule (47% to 57% of the mean size). Their spread doesn't show this error, and how it's shared among the steps is unknown."], "members": [{"member": "Mo(110)", "rev-vdW-DF2": 0.67, "r²SCAN+rVV10": 0.65, "optB88-vdW": 0.72, "RPBE": 0.81}, {"member": "Mo(111)", "rev-vdW-DF2": 1.02, "r²SCAN+rVV10": 1.1, "optB88-vdW": 1.07, "RPBE": 1.04}, {"member": "Mo(321)", "rev-vdW-DF2": 0.88, "r²SCAN+rVV10": 1.04, "optB88-vdW": 0.93, "RPBE": 0.89}, {"member": "Mo₃Si(110)", "rev-vdW-DF2": 1.39, "r²SCAN+rVV10": 1.5, "optB88-vdW": 1.42, "RPBE": 1.41}, {"member": "Mo₅Si₃(110)", "rev-vdW-DF2": 1.08, "r²SCAN+rVV10": 1.21, "optB88-vdW": 1.12, "RPBE": 1.15}, {"member": "hexagonal MoSi₂(10-11)", "rev-vdW-DF2": 0.9, "r²SCAN+rVV10": 1.01, "optB88-vdW": 0.94, "RPBE": 1.01}, {"member": "tetragonal MoSi₂(110)", "rev-vdW-DF2": 1.17, "r²SCAN+rVV10": 1.23, "optB88-vdW": 1.24, "RPBE": 1.44}, {"member": "tetragonal MoSi₂(112)", "rev-vdW-DF2": 1.32, "r²SCAN+rVV10": 1.44, "optB88-vdW": 1.35, "RPBE": 1.32}, {"member": "β-Mo₂N(001)", "rev-vdW-DF2": 1.09, "r²SCAN+rVV10": 1.14, "optB88-vdW": 1.13, "RPBE": 1.35}], "agreement": {"margin": 0.05, "all methods but RPBE": {"on_each_member's_sign": {"agree": 9, "disagree": 0}, "on_each_pair's_order": {"agree": 31, "disagree": 0, "too_close_to_tell": 5}}, "all methods": {"on_each_member's_sign": {"agree": 9, "disagree": 0}, "on_each_pair's_order": {"agree": 27, "disagree": 2, "too_close_to_tell": 7}}, "r²SCAN+rVV10 against rev-vdW-DF2": {"on_each_member's_sign": {"agree": 9, "disagree": 0}, "on_each_pair's_order": {"agree": 32, "disagree": 0, "too_close_to_tell": 4}, "mean_difference": 0.0889, "mean_absolute_difference_as_percent_of_the_mean_size": 8.8, "mean_absolute_difference_in_changes_between_members_as_percent_of_their_mean_size": 23.1}, "optB88-vdW against rev-vdW-DF2": {"on_each_member's_sign": {"agree": 9, "disagree": 0}, "on_each_pair's_order": {"agree": 33, "disagree": 0, "too_close_to_tell": 3}, "mean_difference": 0.0444, "mean_absolute_difference_as_percent_of_the_mean_size": 4.2, "mean_absolute_difference_in_changes_between_members_as_percent_of_their_mean_size": 5.2}, "RPBE against rev-vdW-DF2": {"on_each_member's_sign": {"agree": 9, "disagree": 0}, "on_each_pair's_order": {"agree": 30, "disagree": 1, "too_close_to_tell": 5}, "mean_difference": 0.1, "mean_absolute_difference_as_percent_of_the_mean_size": 9.5, "mean_absolute_difference_in_changes_between_members_as_percent_of_their_mean_size": 44.9}}}]}